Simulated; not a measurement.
{"film": "hydrogenated amorphous silicon carbonitride (SiCN:H) with 39% H", "gas": "Cl₂", "method": "Plane-wave PAW DFT in VASP 6.6.1, at Γ, in fixed periodic cells with one neutral molecule or atom of the gas. The learned potential PET-MAD-S 1.6, with D3, proposed the sites and paths, and chose the optimiser's steps. Any structure here was then relaxed on r²SCAN+rVV10's own forces, with a cutoff of 400 eV and VASP's standard PAW datasets for most non-metals. Those settings also gave the vibrations, and leave multiple bonds such as N₂'s about 1% too long. Energies are single points at those structures, with more accurate datasets and a cutoff of 600 eV, in r²SCAN+rVV10, rev-vdW-DF2, PBE0-D3(BJ) and r²SCAN. The last lacks long-range dispersion, and any of them may prefer another site or path than the first's. Spin is assumed to be absent. Energies have no zero-point or thermal term, unless they say so.", "cells": "The film is modelled by 5 periodic cells, with no surface, which were chosen from 12 for a low energy and a wide gap. Each was built from chosen groups, with no dangling bond, by Wooten, Winer and Weaire's bond switching on our own rough springs, at a chosen 1.9 g/cm³, so its chemistry is assumed, and a deposited film has more defects. The learned potential PET-MAD-S 1.6 then relaxed each, with or without a brief anneal, and kept whichever of 50 or more local disturbances lowered it, and r²SCAN+rVV10 relaxed it to zero stress. This case tried 5 of them, with their atoms relaxed again in VASP.", "check_against_measurements": "This case has no verdict of its own. r²SCAN+rVV10's medians, with zero-point energy, were compared with measurements by marks that were set beforehand. Plain, melt-quenched amorphous SiO₂ passes, against silica glass. For He, Ne, H₂, O₂, Ar and N₂ the barriers to diffusion are off by 0.11 eV (14%) on average, and the permeabilities, at 200 to 1,000 °C, by a factor of 5. With Kr too, the permeabilities' activation energies are off by 0.16 eV (19%). Ar's barriers are too high, and O₂'s and N₂'s too low. SiO₂ of ordinary density that was built by bond switching is too open: its permeabilities are about 30 times too high, and their activation energies just miss their mark of 25%. A looser set of four barriers to diffusion, whose real films may differ from these cells, is off by 44%, and misses its mark of 35%. He's in amorphous ZrSiO₄ is within 1%, and water's is too low by under 10% in SiO₂ and by about a quarter in porous SiCOH, but H₂'s in hydrogenated carbon is six times too high. Against membranes that probably have pores or defects, with no mark, the activation energies of He and H₂ in SiC:H are six to eight times too high, and in the most methylated SiCOH, He's is about 20% too high and CO₂'s a third of the measured one. So a deposited film may pass a gas far more easily than these cells do.", "known_errors": "These are of the barrier to permeation in r²SCAN+rVV10, with percentages of the values' mean size. A case's cells scatter by 0.42 eV (37%) on average, as a standard deviation, so a median of five is itself rough. In cells of 22 films, nearly all of light elements, eight k-points or single points in a second code (our DFT code) each moved it by under 0.01 eV (under 1%) on average. Relaxing at the final settings moved it by 0.02 eV (1%), mostly through one cell that fell by a fifth. In the learned potential, eight copies of the cell with one molecule lowered it by 0.04 eV (3%) on average, and by up to 0.12 eV, in the 20 that converged. A harder search from another seed gave the same value, to 0.03 eV, in 24 of 28 cells, a lower one in two, a higher one in one, and no path in one. ", "film_alone": {"atoms_in_a_cell": {"Si": 36, "N": 22, "C": 28, "H": 54}, "density_g_per_cm3": 1.9, "median_gap_at_Γ_eV": {"r²SCAN+rVV10": 3.89, "rev-vdW-DF2": 3.31, "PBE0-D3(BJ)": 5.46, "r²SCAN": 3.99}}, "definitions": "A cell's path is the lowest that was found on which the gas can go on without end, in any one direction, through the periodic film. A window is a narrow place between two voids, and a top is a maximum of the energy along a path. The barrier to permeation is the highest top's energy minus the free gas's, and is negative where the whole path lies below that. The barrier to diffusion is that top's energy minus the cell's lowest site's, for a gas that has come to equilibrium among the sites. The gas has to stay whole, with no new covalent bond, though it may bind to a metal's ion, and H₂O, NH₃, HF and H₂ to any cation. Nothing here includes pinholes, cracks, grain boundaries, pores wider than a cell or transport after a reaction, any of which can carry far more in a real film.", "cells_with_a_value": 0, "doubts": ["Some of these results are doubtful; see the notes after them."], "notes_on_the_results": {"doubts": ["The gas broke up or bonded to the film in 411 of the learned potential's 504 relaxations to a site, and in r²SCAN+rVV10's runs at 3 of 12 sites and tops. Those runs are left out. Many starts force it into tight places, so that share isn't a likelihood. Such a reaction could hold it more tightly, or carry it through in another form. A path also has to go round any hop in which it reacts, which can make the barrier far higher.", "There is no value in cells 1, 2, 3, 4 and 5. The gas that the learned potential was shown reacted in at least four fifths of its first relaxations, so no path was searched for."]}, "run_times": ["r²SCAN+rVV10 relaxation and vibrations of the free gas, in VASP (2 atoms): 328 s on 16 vCPUs (AMD EPYC).", "single points in r²SCAN+rVV10, then rev-vdW-DF2, then r²SCAN, then PBE0-D3(BJ), in VASP, 11 runs (2 to 142 atoms): 321 to 1,422 s each on 16 vCPUs (AMD EPYC, Intel Xeon).", "r²SCAN+rVV10 relaxation of the film alone, in VASP, 8 runs (140 atoms): 214 to 271 s each on 16 vCPUs (AMD EPYC, Intel Xeon).", "the search for sites and paths with the learned potential PET-MAD-S 1.6, 5 runs (142 atoms): 829 to 1,189 s each on 16 vCPUs (AMD EPYC).", "r²SCAN+rVV10 relaxation of the gas at a site, in VASP, 12 runs (142 atoms): 170 to 580 s each on 16 vCPUs (AMD EPYC, Intel Xeon).", "single points in r²SCAN+rVV10, in VASP, 5 runs (140 atoms): 217 to 340 s each on 16 vCPUs (AMD EPYC).", "r²SCAN+rVV10 vibrations of the gas in the held film, in VASP, 5 runs (142 atoms): 665 to 789 s each on 16 vCPUs (AMD EPYC, Intel Xeon)."]}